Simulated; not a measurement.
{"fragment": "CH4", "formula": "CH4", "face": "hexagonal MoSi₂(10-11)", "about": "Part of a network of reactions for the thermal atomic layer deposition of MoSi2 on itself. The slab was cut from the crystal at rev-vdW-DF2's lattice (a = 4.612, c = 6.600 Å), and is 6.8 Å thick, with its lowest 45% of atoms held and Si outermost. In rev-vdW-DF2 it had the lowest surface energy, by only 0.7%, of 24 endings of 6 low-index faces that aren't polar, each in its smallest cell, at chemical potentials midway between those of the film's equilibria with its two neighbouring solids. In rev-vdW-DF2's tests of this slab with Cl, CO and an adatom, a finer k-mesh than the energies' moved an energy of adsorption by up to 0.02 eV (1.5%), a wider cell (where the site was the same) by 0.02 eV (1.3%), and more held layers by 0.03 eV (2.0%), where the percentages are of those energies' mean size. The solid MoSi2 of a cycle's reactions is the usual form, against which this one's static energy is +0.028 eV an atom in rev-vdW-DF2. The film is taken to be this form of the crystal, though it may grow in another, or be amorphous.", "method": "Plane-wave PAW DFT. rev-vdW-DF2 made the structures and vibrations, from starts that learned potentials proposed, and r²SCAN+rVV10, optB88-vdW and RPBE are single points on those structures. optB88-vdW is close kin to rev-vdW-DF2, so their agreement shows little, and RPBE has no dispersion, so it binds large fragments too weakly. A star marks what is adsorbed. Each fragment is alone in its cell on a clean face, where a film that grows is crowded and rough. Energies are electronic, with no zero-point energy unless they say so. The slab is Mo18Si42, with its lowest 27 atoms held, in a cell of 1.07 nm² by 25 Å, with a dipole correction. Its k-mesh is 2×2 shifted for structures and 3×3 for energies, which are extrapolated from a Gaussian smearing of 0.2 eV. Each energy had a search for lower electronic states. rev-vdW-DF2's also tested for a magnet, and the other methods have spin only where it found one. Free molecules and solids were relaxed in rev-vdW-DF2 too, in cells and meshes of their own, and each method has one cutoff for them and the slab. Atoms count as bonded within 1.22 times the sum of their covalent radii plus 0.1 Å, and hollows of different stacking aren't told apart. Wavenumbers are with the slab held still, so by the reduced mass the stretch of a bond to one of its atoms is too low, by up to about half where that atom is much the lighter.", "search": "The learned potential PET-MAD relaxed 32 starts, which were made by docking it at random sites. It then tried 16 changes to the lowest. Another learned potential relaxed 96 more starts. DFT relaxed 5 of the proposed structures.", "known_errors": ["Against 9 binding energies of H, O and small molecules on Ru, Rh and Ir, derived from measurements, the mean absolute error was 0.33 eV (29% of the mean size) in rev-vdW-DF2, 0.49 (43%) in r²SCAN+rVV10, 0.33 (29%) in optB88-vdW and 0.29 (25%) in RPBE. In rev-vdW-DF2, all of them were too strong. RPBE's error is mostly that of NH₃ and two alkanes, which it binds too weakly or not at all. In rev-vdW-DF2, 7 differences between them of over 0.2 eV (0.61 on average) were 25% off, and 100% had the right sign. So rev-vdW-DF2 missed our pass mark (0.2 eV and 25%, with differences under 50% off and 85% right in sign). Trends between faces are barely tested. No measured case had a halogen, a precursor or a large ligand, or was on Mo or a compound.", "A random 75 early fragments were searched again, about three times as hard and from another seed. In rev-vdW-DF2 that found a state over 0.1 eV lower (3% of a mean formation energy) in 6 of them, by at most 0.8 eV. The larger ones among them had had about 50 to 65 starts on PET-MAD, where later ones have 112."], "adsorption_energy_eV": {"reaction": "CH4(g) → CH4*", "rev-vdW-DF2": -0.16, "r²SCAN+rVV10": -0.16, "optB88-vdW": -0.19, "RPBE": 0.06, "range": "0.25 eV, 175% of their mean size (0.03 eV without RPBE)", "signs": "differ, but only by RPBE's"}, "desorption": {"about": "Whole, by detailed balance with an ideal gas, assuming that every collision sticks with no barrier, on 15 sites a nm². It may react sooner. The adsorbate's atoms vibrate harmonically on a rigid slab, with imaginary modes and those under 50 cm⁻¹ raised to that, which understates the entropy of what is loosely bound.", "°C": [200, 300, 400], "rev-vdW-DF2_zero_point_change_on_adsorbing_eV": 0.02, "free_energy_of_adsorption_at_10_Pa_eV": {"rev-vdW-DF2": [0.65, 0.8, 0.95], "r²SCAN+rVV10": [0.65, 0.8, 0.95], "optB88-vdW": [0.61, 0.76, 0.91]}, "log10_rate_constant_per_s": {"rev-vdW-DF2": [11.2, 11.3, 11.4], "r²SCAN+rVV10": [11.2, 11.3, 11.3], "optB88-vdW": [10.8, 11.0, 11.1], "range": [0.4, 0.3, 0.3]}, "unbound_at_this_structure_or_too_weakly_bound_for_a_rate_in": ["RPBE"]}, "in_rev-vdW-DF2": {"bonded": "no bond to the slab", "bonds_to_the_slab_Å": "none, and the nearest contact is 3.44 Å", "own_bonds_Å": {"C1–H2": 1.1, "C1–H3": 1.1, "C1–H4": 1.1, "C1–H5": 1.1}, "bader_charge_e": -0.02, "bader_charges_e": {"C1": -0.01, "H2": -0.01, "H3": -0.01, "H4": -0.01, "H5": 0.01}, "work_function_eV": {"clean": 5.07, "with_it": 5.03}, "largest_move_of_a_slab_atom_Å": 0.01, "wavenumbers_cm-1": "4i 33 67 68 83 100 1282 1287 1289 1502 1503 2935 3042 3044 3053", "structure_Å": "C1 0.00 0.00 2.87; H2 0.75 -0.72 2.52; H3 -1.00 -0.44 2.80; H4 0.04 0.90 2.25; H5 0.21 0.27 3.91"}, "run_times": ["a search for a fragment's poses with the learned potential PET-MAD (65 atoms): 152 s on 16 vCPUs (Intel Xeon).", "relaxations with a learned potential, and not DFT (65 atoms): 13 s on one shared H100.", "rev-vdW-DF2 relaxation of a slab, 6 runs (60 to 65 atoms): 35 to 200 s each on 16 vCPUs (AMD EPYC, Intel Xeon).", "rev-vdW-DF2 single point on a slab, with a search for lower electronic states, 3 runs (60 to 65 atoms): 21 to 353 s each on 16 vCPUs (AMD EPYC, Intel Xeon).", "r²SCAN+rVV10 single point on a slab, with a search for lower electronic states, 2 runs (60 to 65 atoms): 94 to 95 s each on 16 vCPUs (AMD EPYC, Intel Xeon).", "optB88-vdW single point on a slab, with a search for lower electronic states, 2 runs (60 to 65 atoms): 38 to 87 s each on 16 vCPUs (Intel Xeon).", "RPBE single point on a slab, with a search for lower electronic states, 2 runs (60 to 65 atoms): 18 to 33 s each on 16 vCPUs (AMD EPYC, Intel Xeon).", "rev-vdW-DF2 force constants of an adsorbate by finite differences in the DFT code (65 atoms): 543 s on 16 vCPUs (AMD EPYC)."]}